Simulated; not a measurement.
{"formula": "Gd2Zn(SO4)2(TeO3)2", "space_group": "P-1", "property": "phonon spectrum", "method": {"name": "harmonic phonons by finite displacements in r²SCAN", "program": "The DFT code for the forces and phonopy 4.13 for the interpolation, with our own scripts for the force constants and sums", "known_error": "In our tests of r²SCAN on magnetic insulators, mostly with a U, the highest optical frequency at Γ, without any longitudinal shift, was typically 1% from the measured one and at worst 35% (17 crystals), and the entropy, which lacks the spins' part, up to 22% too low (4)."}, "notes": ["The force constants are from frozen waves at 8 distinct wavevectors, on a superlattice that is at least 10 Å across.", "The LO–TO splitting is from Born charges and ε∞ found by perturbation theory with PBEsol, on the crystal as relaxed in PBEsol, so the longitudinal modes and the highest frequency are less sure than the rest.", "The optical frequencies at Γ are without the shift of the longitudinal modes.", "The sums over the modes are given whether or not the crystal survives to each temperature, and leave out anharmonicity, thermal expansion and the spins' part.", "An instability between the calculated wavevectors could be missed, as could a weak one to a uniform strain.", "The Debye temperature is that of a Debye spectrum with the same mean frequency, and can lie far from the usual one, which rests on the sound waves.", "The dispersion's lines are in the reciprocal axes of the conventional cell, and run from Γ up to the wave that doubles the primitive cell. A point with * is interpolated, which is least sure for the lowest branches, and can make a real mode imaginary. At ζ = 0 the longitudinal modes have their shift for that direction.", "Wavevectors q are in the reciprocal axes of the conventional cell.", "The values leave out spin–orbit coupling.", "The remaining notes are on the crystal's structure and ground state.", "The gap in r²SCAN is typically 20 to 30% too narrow, by our tests.", "With spin–orbit coupling a gap in r²SCAN is usually too narrow, so it needn't be nearer the real one than the gap without.", "r²SCAN can choose the wrong magnetic order, or give one to a crystal that really has none."], "caution": "The crystal's structure or ground state is in some doubt; see the notes after the results.", "structure": {"cell": {"a": 5.286, "b": 7.879, "c": 8.147, "alpha": 64.13, "beta": 73.21, "gamma": 85.59}, "sites": [["Gd", "2i", 0.0813, 0.2516, 0.5167], ["Zn", "1a", 0, 0, 0], ["Te", "2i", 0.4837, 0.7293, 0.1587], ["S", "2i", 0.2363, 0.7526, 0.7522], ["O", "2i", 0.1057, 0.5912, 0.7567], ["O", "2i", 0.1281, 0.7721, 0.9303], ["O", "2i", 0.1798, 0.9218, 0.589], ["O", "2i", 0.2503, 0.924, 0.1638], ["O", "2i", 0.253, 0.5627, 0.3921], ["O", "2i", 0.2801, 0.1923, 0.7512], ["O", "2i", 0.4764, 0.2688, 0.281]], "relaxed_in": "r²SCAN", "starting_structure": "a calculated one from the Materials Project"}, "values": {"has_imaginary_modes": false, "highest_frequency_cm-1": 1223, "optical_frequencies_at_gamma_cm-1": [64, 86, 90, 97, 98, 113, 118, 127, 133, 138, 143, 149, 159, 163, 165, 168, 174, 182, 190, 190, 193, 204, 213, 218, 224, 241, 247, 258, 280, 307, 358, 364, 405, 410, 420, 430, 451, 467, 481, 481, 584, 593, 596, 598, 628, 641, 653, 654, 689, 699, 762, 772, 990, 1004, 1057, 1083, 1126, 1132, 1152, 1164], "highest_longitudinal_frequency_at_gamma_cm-1": 1223, "frequencies_at_zone_boundary_cm-1": {"q = (0, 1/2, 0)": [26, 44, 57, 65, 82, 89, 89, 104, 111, 118, 126, 128, 134, 139, 156, 159, 164, 171, 176, 178, 182, 189, 191, 194, 200, 208, 226, 231, 238, 251, 261, 310, 313, 346, 384, 403, 404, 420, 428, 457, 469, 481, 482, 591, 592, 598, 599, 641, 645, 653, 663, 696, 714, 758, 777, 998, 1002, 1083, 1083, 1125, 1131, 1149, 1182], "q = (0, 1/2, 1/2)": [37, 48, 54, 80, 84, 88, 89, 108, 108, 123, 126, 134, 136, 144, 144, 148, 159, 171, 173, 181, 181, 182, 190, 210, 210, 218, 221, 231, 233, 245, 266, 284, 312, 359, 364, 406, 408, 418, 435, 445, 480, 480, 492, 584, 594, 599, 604, 630, 642, 656, 662, 691, 701, 772, 779, 990, 1004, 1058, 1086, 1128, 1134, 1148, 1223], "q = (0, 0, 1/2)": [50, 53, 56, 68, 72, 84, 98, 103, 112, 120, 121, 129, 133, 143, 150, 150, 166, 170, 173, 178, 187, 187, 193, 199, 207, 208, 226, 234, 242, 253, 261, 302, 310, 346, 383, 404, 406, 422, 428, 461, 474, 478, 483, 590, 592, 594, 597, 643, 647, 655, 662, 694, 701, 765, 782, 997, 1002, 1076, 1082, 1127, 1133, 1161, 1188], "q = (1/2, 0, 0)": [54, 61, 68, 75, 88, 99, 103, 108, 111, 114, 125, 127, 130, 138, 150, 153, 165, 166, 180, 180, 186, 189, 197, 204, 206, 212, 233, 235, 240, 242, 271, 277, 308, 350, 380, 402, 416, 427, 427, 445, 458, 482, 494, 592, 594, 596, 598, 649, 655, 656, 665, 686, 747, 758, 767, 991, 1001, 1055, 1087, 1139, 1143, 1164, 1183], "q = (1/2, 1/2, 1/2)": [55, 65, 68, 76, 86, 94, 97, 110, 115, 115, 122, 127, 131, 137, 143, 161, 168, 170, 173, 179, 186, 192, 193, 200, 209, 218, 224, 231, 247, 252, 268, 271, 313, 350, 381, 412, 417, 423, 424, 447, 453, 483, 499, 590, 594, 595, 596, 647, 648, 655, 668, 686, 746, 759, 765, 990, 1002, 1055, 1088, 1137, 1142, 1174, 1174], "q = (1/2, 1/2, 0)": [64, 68, 73, 77, 91, 96, 100, 101, 102, 117, 124, 126, 131, 143, 145, 156, 162, 163, 173, 179, 189, 193, 199, 201, 214, 214, 222, 235, 246, 252, 272, 274, 310, 356, 373, 402, 414, 424, 437, 451, 454, 485, 488, 588, 593, 596, 598, 639, 649, 658, 664, 709, 734, 761, 762, 993, 999, 1057, 1078, 1137, 1153, 1166, 1175], "q = (1/2, 0, 1/2)": [65, 66, 70, 78, 80, 92, 95, 102, 108, 116, 121, 124, 131, 145, 146, 160, 164, 170, 171, 181, 184, 190, 190, 211, 212, 217, 232, 233, 247, 251, 266, 271, 310, 358, 376, 408, 412, 418, 433, 442, 460, 481, 498, 588, 593, 597, 598, 641, 651, 655, 661, 713, 735, 757, 765, 993, 1000, 1057, 1079, 1143, 1144, 1160, 1190]}, "dispersion_cm-1": {"(ζ, 0, 0)": {"ζ = 0": [0, 0, 0, 64, 86, 91, 97, 98, 113, 118, 128, 133, 138, 144, 149, 162, 163, 168, 171, 175, 182, 190, 192, 198, 212, 213, 218, 233, 245, 258, 279, 283, 307, 358, 365, 410, 410, 429, 430, 451, 477, 481, 487, 587, 593, 596, 598, 634, 641, 654, 658, 699, 733, 762, 772, 990, 1004, 1057, 1083, 1132, 1152, 1163, 1174], "ζ = 1/4*": [37, 39, 59, 80, 86, 91, 97, 102, 115, 117, 127, 129, 133, 137, 149, 157, 161, 167, 173, 183, 185, 188, 194, 196, 209, 216, 224, 235, 250, 256, 262, 282, 309, 354, 373, 403, 413, 428, 430, 451, 463, 482, 493, 589, 594, 595, 599, 637, 653, 656, 659, 691, 741, 759, 771, 990, 1003, 1055, 1087, 1137, 1148, 1162, 1178], "ζ = 1/2": [54, 61, 68, 75, 88, 99, 103, 108, 111, 114, 125, 127, 130, 138, 150, 153, 165, 166, 180, 180, 186, 189, 197, 204, 206, 212, 233, 235, 240, 242, 271, 277, 308, 350, 380, 402, 416, 427, 427, 445, 458, 482, 494, 592, 594, 596, 598, 649, 655, 656, 665, 686, 747, 758, 767, 991, 1001, 1055, 1087, 1139, 1143, 1164, 1183]}, "(0, ζ, 0)": {"ζ = 0": [0, 0, 0, 64, 86, 90, 97, 98, 113, 121, 131, 133, 138, 144, 149, 159, 163, 165, 168, 174, 182, 190, 191, 199, 213, 218, 218, 230, 242, 250, 258, 307, 321, 358, 368, 406, 410, 420, 429, 451, 468, 481, 481, 585, 593, 598, 602, 641, 645, 654, 661, 699, 714, 763, 772, 996, 1004, 1079, 1083, 1126, 1132, 1152, 1178], "ζ = 1/4*": [19, 28, 47, 65, 74, 87, 95, 109, 112, 117, 124, 130, 137, 148, 154, 158, 161, 168, 171, 175, 183, 189, 191, 197, 209, 214, 219, 232, 239, 250, 262, 307, 319, 350, 377, 405, 408, 418, 430, 454, 468, 481, 482, 587, 594, 597, 601, 641, 645, 653, 663, 698, 714, 760, 775, 997, 1003, 1081, 1083, 1126, 1132, 1150, 1181], "ζ = 1/2": [26, 44, 57, 65, 82, 89, 89, 104, 111, 118, 126, 128, 134, 139, 156, 159, 164, 171, 176, 178, 182, 189, 191, 194, 200, 208, 226, 231, 238, 251, 261, 310, 313, 346, 384, 403, 404, 420, 428, 457, 469, 481, 482, 591, 592, 598, 599, 641, 645, 653, 663, 696, 714, 758, 777, 998, 1002, 1083, 1083, 1125, 1131, 1149, 1182]}, "(0, 0, ζ)": {"ζ = 0": [0, 0, 0, 64, 86, 90, 97, 98, 113, 119, 127, 133, 138, 149, 150, 159, 163, 168, 170, 177, 182, 190, 192, 203, 213, 214, 218, 224, 247, 251, 258, 304, 307, 358, 370, 405, 410, 421, 429, 451, 481, 481, 482, 585, 593, 596, 598, 641, 650, 654, 657, 698, 699, 772, 777, 995, 1004, 1072, 1083, 1129, 1132, 1152, 1190], "ζ = 1/4*": [29, 32, 44, 64, 83, 87, 93, 107, 114, 118, 121, 131, 135, 144, 154, 157, 160, 166, 175, 180, 182, 190, 196, 198, 207, 211, 223, 230, 246, 251, 259, 301, 311, 350, 378, 405, 409, 420, 430, 455, 479, 479, 482, 587, 593, 595, 597, 642, 649, 654, 660, 695, 701, 768, 780, 996, 1003, 1074, 1083, 1128, 1133, 1156, 1189], "ζ = 1/2": [50, 53, 56, 68, 72, 84, 98, 103, 112, 120, 121, 129, 133, 143, 150, 150, 166, 170, 173, 178, 187, 187, 193, 199, 207, 208, 226, 234, 242, 253, 261, 302, 310, 346, 383, 404, 406, 422, 428, 461, 474, 478, 483, 590, 592, 594, 597, 643, 647, 655, 662, 694, 701, 765, 782, 997, 1002, 1076, 1082, 1127, 1133, 1161, 1188]}}, "density_of_states": {"bin_width_cm-1": 100, "percent_of_modes": [11, 26, 14, 5, 13, 6, 8, 5, 0, 2, 5, 6, 0]}, "mean_frequency_cm-1": 418, "mean_frequency_by_element_cm-1": {"Gd": 130, "Zn": 176, "Te": 186, "S": 684, "O": 472}, "debye_temperature_of_the_mean_frequency_K": 802, "widest_gap_cm-1": 204, "branch_groups": [{"branches": 33, "range_cm-1": [0, 322], "kinetic_energy_percent": {"O": 52, "Gd": 18, "Te": 16}}, {"branches": 2, "range_cm-1": [345, 384], "kinetic_energy_percent": {"O": 93}}, {"branches": 8, "range_cm-1": [401, 502], "kinetic_energy_percent": {"O": 95}}, {"branches": 4, "range_cm-1": [584, 605], "kinetic_energy_percent": {"O": 78, "S": 22}}, {"branches": 8, "range_cm-1": [628, 786], "kinetic_energy_percent": {"O": 88}}, {"branches": 2, "range_cm-1": [990, 1004], "kinetic_energy_percent": {"O": 95}}, {"branches": 2, "range_cm-1": [1054, 1097], "kinetic_energy_percent": {"O": 62, "S": 37}}, {"branches": 4, "range_cm-1": [1125, 1223], "kinetic_energy_percent": {"O": 56, "S": 44}}], "zero_point_energy_meV_per_atom": 77.8, "vibrational_free_energy_meV_per_atom": {"50 K": 77, "100 K": 75, "200 K": 65, "298 K": 47, "600 K": -42, "1000 K": -213}, "vibrational_entropy_J_per_K_mol_atoms": {"50 K": 1.9, "100 K": 6.3, "200 K": 14.3, "298 K": 20.7, "600 K": 34.9, "1000 K": 46.7}, "isochoric_heat_capacity_J_per_K_mol_atoms": {"50 K": 3.9, "100 K": 8.8, "200 K": 14.5, "298 K": 17.8, "600 K": 22.2, "1000 K": 23.8}, "isochoric_specific_heat_at_298_K_J_per_g_K": 0.404, "mean_on_site_force_constant_N_per_m": {"Gd": 203, "Zn": 148, "Te": 487, "S": 1227, "O": 298}, "rms_displacement_along_one_axis_at_298_K_Å": {"Gd": 0.082, "Zn": 0.093, "Te": 0.085, "S": 0.087, "O": 0.111}, "rms_displacement_along_one_axis_at_0_K_Å": {"Gd": 0.033, "Zn": 0.043, "Te": 0.035, "S": 0.042, "O": 0.062}, "rms_displacement_by_axis_at_298_K_Å": {"Gd": {"a": 0.086, "b": 0.079, "c": 0.081}, "Zn": {"a": 0.087, "b": 0.103, "c": 0.091}, "Te": {"a": 0.08, "b": 0.087, "c": 0.081}, "S": {"a": 0.096, "b": 0.081, "c": 0.079}, "O": {"a": 0.117, "b": 0.111, "c": 0.106}}}, "ground_state": {"method": "r²SCAN", "program": "dft", "energy_above_hull_meV_per_atom": 0, "magnetic_order": "ferromagnetic", "kind_of_order_is_decided_in_this_method": false}, "notes_on_the_results": {"notes": ["The zone's boundary is listed only where a wave doubles the cell. The softest mode there has 33% of its kinetic energy on Gd, 30% on O, 21% on Te and 10% on S, and moves the atoms mostly along a. O moves furthest.", "The forces are those of its calculated ferromagnetic order at 0 K.", "The remaining notes are on the crystal's structure and ground state.", "The magnetic order is undecided, since the lowest states are too close to rank with confidence."]}, "run_times": {"this_property": ["r²SCAN single point, 308 runs (spin-polarised): from 18 s (21 atoms, 64 k-points) to 87 s (42 atoms, 32 k-points) on 16 vCPUs (AMD EPYC), summing to 4.7 h.", "PBEsol single point, 2 runs (21 atoms, spin-polarised): 11 s (45 k-points) and 22 s (140 k-points) on 16 vCPUs (AMD EPYC).", "PBEsol relaxation (21 atoms, 45 k-points, spin-polarised, 8 steps): 20 s on 16 vCPUs (AMD EPYC).", "PBEsol single point with band energies, 2 runs (21 atoms, 140 k-points, spin-polarised): 25 s (bands at 30 k-points) and 34 s (bands at 151 k-points) on 16 vCPUs (AMD EPYC).", "PBEsol DFPT permittivity and Born charges with their ground state (21 atoms, 60 k-points, further k-points of its own for the field's response, spin-polarised): 64 s on 16 vCPUs (AMD EPYC).", "phonopy, phonon spectrum and thermal properties from given force constants (21 atoms): 10 s on 4 vCPUs (AMD EPYC).", "phonopy, phonon density of states from given force constants (21 atoms): 4 s on 4 vCPUs (AMD EPYC).", "phonopy, phonon dispersion from given force constants (21 atoms): 2 s on 4 vCPUs (AMD EPYC).", "Together these used 77 vCPU-hours."]}}